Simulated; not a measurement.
{"material": "Pmmn Cu₃Al(001) on Fm-3m TiC(100)", "family": "joints between two conductors", "design": {"substrate": "TiC", "film": "Cu3Al", "fit": 1}, "method": "One abrupt interface between two stoichiometric slabs in vacuum, at 0 K, with the film strained to the substrate. Indices are on the axes of each space group's standard setting. Each crystal was relaxed beforehand in r²SCAN+rVV10 in VASP. The learned potential PET-MAD ranked its faces and endings, and with D3 chose the arrangement, and but for magnetic metals and some other magnets set the film's thinning and inner displacements and each slab's far face, which DFT holds as they are. r²SCAN+rVV10 in our DFT code (PAW, 480 eV, dipole correction) relaxed up to 6 Å on each side of the interface, and the same atoms of each slab alone, for up to three pairs of endings. The values are those of the pair with the highest work of separation less the cost of its two cuts, which is the potential's less what the bare slabs gain in DFT.", "check_against_measurements": {"summary": "The works were compared with published values for 30 pairs. The 6 pairs of solid elements, whose values rest on estimated surface energies, were 0.27 J/m² off (root mean square), but the 24 of a metal on a carbide, nitride or boride, mostly measured as liquid drops and then raised by 28% (the median by which the solid metals' calculated surface energies exceed their liquids' measured surface tensions), were 1.3 J/m² too high on average, and their differences hardly beat predicting none (1.15 against 1.26 J/m²). The work functions of 41 faces, nearly all of elements, were 0.31 eV off, and 0.11 eV too low on average. Works between other compounds, and the distance, are unchecked. About a fifth of the library was added after this comparison: most of its magnets, ordered alloys and semimetals, every crystal of over 24 atoms, and those with Pr, Nd or a noble gas.", "properties": {"work of separation": {"bar": "missed, with an error in a change of 1.18 J/m², against a bar of 0.45 and 1.44 for predicting no change", "least_change_taken_as_resolved": "1.45 J/m²"}, "contact potential": {"bar": "missed, with an error in a change of 0.41 eV, against a bar of 0.30 and 0.82 for predicting no change", "least_change_taken_as_resolved": "0.45 eV"}}}, "warnings": ["Nothing tests how far the two crystals would react in time, or whether this interface could be grown. Other faces, endings or oxygen contents can give very different values."], "substrate": {"formula": "TiC", "space_group": "Fm-3m", "lattice_lengths_A": [4.326, 4.326, 4.326], "face": "(100)", "cells_in_the_ending": 1, "outer_planes_before_relaxing": "TiC, TiC at 2.2 Å", "on_the_relaxed_bare_face": "each element's outermost atom lies at a depth of 0.0 Å for C and 0.1 Å for Ti", "bare_work_function_eV": 4.63}, "film": {"formula": "Cu3Al", "space_group": "Pmmn", "lattice_lengths_A": [4.175, 5.096, 4.498], "face": "(001)", "cells_in_the_ending": 1, "outer_planes_before_relaxing": "Cu₂, CuAl at 0.8 Å, CuAl at 2.3 Å", "on_the_relaxed_bare_face": "each element's outermost atom lies at a depth of 0.0 Å for Cu and 0.5 Å for Al", "note": "The lattice lengths are the unstrained crystal's, and the bare levels the strained film's.", "bare_work_function_eV": 4.89}, "fit": "3 cells of Cu₃Al(001) on 7 of TiC(100), with [1-10] along [01-3], in 65.5 Å² and 156 atoms; the film is strained by +3.8% and −1.2% in the plane and −0.8% along its normal", "values": {"work_of_separation_J_per_m2": 2.21, "shortest_distance_across_A": 1.95, "contact_potential_eV": 0.25}, "standard_errors": {"work_of_separation_J_per_m2": 0.01, "contact_potential_eV": 0.16, "shortest_distance_across_A": 0.01}, "definitions": {"work_of_separation_J_per_m2": "The energy to part the interface into two relaxed slabs, with the film still strained.", "shortest_distance_across_A": "The shortest distance between an atom of the substrate and one of the film.", "contact_potential_eV": "The film's work function less the substrate's, on the bare faces that join.", "standard_errors": "Rough allowances for tied endings, a field in a slab, charge in r²SCAN's bands or a semimetal's gap on the k-mesh. They aren't statistical, and leave out the method's own error."}, "search": ["the learned potential PET-MAD, with D3's dispersion, relaxed 32 placings of 2 pairs of endings, and has a work of separation of 2.80 J/m² for this one", "TiC ends, before relaxing and in one cell of its face, in TiC, TiC at 2.2 Å", "Cu₃Al ends, before relaxing and in one cell of its face, in Cu₂, CuAl at 0.8 Å, CuAl at 2.3 Å"], "other_endings": ["in the same DFT with Cu₃Al ending in CuAl, Cu₂ at 0.8 Å, Cu₂ at 2.2 Å, which ranks 0.05 J/m² behind: contact potential −0.06 eV and work of separation 2.19 J/m², with a bare work function of 4.57 eV for Cu₃Al and Cu–C nearest across (its joined cell's furthest atom, of Cu, moved 0.69 Å)", "another pair of endings ties with the first, in this ranking or in the potential's alone, so its values could have come first"], "bonding": "shortest distance across 1.95 Å (Cu–C, the film's atom first); contacts within 1.17 times their covalent radii and 0.7 Å of both atoms' shortest: Cu–C 7.6 per nm² at 1.95–2.08 Å, Al–C 1.5 per nm² at 2.13 Å, Cu–Ti 9.2 per nm² at 2.52–2.92 Å, Al–Ti 4.6 per nm² at 2.78–2.91 Å", "structure": {"cell_A": [[3.059, 6.118, 0.0], [-9.177, 3.059, 0.0], [0.0, 0.0, 38.4]], "symbols": "Ti C Ti C Ti C Ti C Ti C Ti C Ti C Ti C Ti C Ti C Ti C Ti C Ti C Ti C Ti C Ti C Ti C Ti C Ti C Ti C Ti C Ti C Ti C Ti C Ti C Ti C Ti C Ti C Ti C Ti C Ti C Ti C Ti C Ti C Ti C Ti C Ti C Ti C Ti C Ti C Ti C Ti C Cu Cu Cu Al Al Cu Cu Cu Cu Cu Cu Al Al Cu Cu Cu Cu Cu Cu Al Al Cu Cu Cu Cu Cu Cu Al Al Cu Cu Cu Cu Cu Cu Al Al Cu Cu Cu Cu Cu Cu Al Al Cu Cu Cu Cu Cu Cu Al Al Cu Cu Cu Cu Cu Cu Al Al Cu Cu Cu Cu Cu Cu Al Al Cu Cu Cu", "substrate_atoms": 84, "positions_from_the_learned_potential_A": [[-4.59, 4.59, 7.15], [-6.12, 3.06, 7.05], [-6.12, 3.06, 9.24], [-4.59, 4.59, 9.22], [-4.59, 4.59, 11.38], [-6.12, 3.06, 11.37], [-6.12, 3.06, 13.54], [-4.59, 4.59, 13.55], [-4.6, 4.59, 15.68], [-6.1, 3.05, 15.74], [-6.1, 3.06, 17.83], [-4.57, 4.62, 17.87], [-4.59, 7.65, 7.15], [-6.12, 6.12, 7.05], [-6.12, 6.12, 9.24], [-4.59, 7.65, 9.22], [-4.59, 7.65, 11.38], [-6.12, 6.12, 11.37], [-6.12, 6.12, 13.53], [-4.59, 7.65, 13.54], [-4.59, 7.66, 15.68], [-6.12, 6.11, 15.72], [-6.13, 6.12, 17.82], [-4.59, 7.66, 17.81], [-1.53, 4.59, 7.15], [-3.06, 3.06, 7.05], [-3.06, 3.06, 9.24], [-1.53, 4.59, 9.22], [-1.53, 4.59, 11.38], [-3.06, 3.06, 11.37], [-3.06, 3.06, 13.53], [-1.53, 4.59, 13.54], [-1.52, 4.6, 15.66], [-3.06, 3.05, 15.71], [-3.03, 3.09, 17.75], [-1.53, 4.58, 17.84], [-4.59, 1.53, 7.15], [-3.06, 6.12, 7.05], [-3.06, 6.12, 9.24], [-1.53, 7.65, 9.22], [-4.59, 1.53, 11.38], [-3.06, 6.12, 11.37], [-3.06, 6.12, 13.53], [-4.59, 1.53, 13.56], [-4.58, 1.54, 15.68], [-3.05, 6.13, 15.69], [-3.05, 6.14, 17.71], [-4.59, 1.53, 18.07], [-7.65, 4.59, 7.15], [3.06, 6.12, 7.05], [-0.0, 0.0, 9.24], [-7.65, 4.59, 9.22], [-7.65, 4.59, 11.38], [3.06, 6.12, 11.37], [-6.12, 9.18, 13.53], [-7.65, 4.58, 13.54], [-7.64, 4.58, 15.68], [3.05, 6.11, 15.71], [3.04, 6.1, 17.79], [-7.65, 4.56, 17.82], [1.53, 4.59, 7.15], [-0.0, 3.06, 7.05], [-0.0, 3.06, 9.24], [1.53, 4.59, 9.22], [1.53, 4.59, 11.38], [-0.0, 3.06, 11.37], [0.0, 3.06, 13.53], [1.53, 4.59, 13.55], [1.53, 4.58, 15.68], [-0.0, 3.05, 15.68], [-0.02, 3.03, 17.69], [1.5, 4.56, 17.93], [-1.53, 1.53, 7.15], [-0.0, 6.12, 7.05], [-0.0, 6.12, 9.24], [-1.53, 1.53, 9.22], [-1.53, 1.53, 11.38], [-0.0, 6.12, 11.37], [0.0, 6.12, 13.53], [-1.53, 1.53, 13.54], [-1.53, 1.52, 15.68], [-0.0, 6.12, 15.74], [-0.01, 6.1, 17.82], [-1.51, 1.54, 17.87], [-6.36, 7.28, 31.35], [-0.77, 0.67, 31.35], [-4.07, 6.52, 30.78], [-7.64, 2.95, 30.87], [-6.11, 6.01, 29.24], [2.56, 5.5, 29.23], [-4.33, 7.81, 28.56], [-7.89, 4.22, 28.56], [-6.37, 7.29, 27.08], [-0.76, 0.66, 27.08], [-4.07, 6.52, 26.38], [-7.64, 2.95, 26.36], [-6.11, 6.01, 24.9], [2.56, 5.5, 24.89], [-4.3, 7.8, 24.18], [-7.91, 4.21, 24.18], [-6.33, 7.3, 22.78], [-0.78, 0.7, 22.73], [-4.06, 6.52, 21.94], [-7.7, 2.94, 22.01], [-6.18, 6.04, 20.71], [2.55, 5.66, 20.59], [-4.55, 7.7, 19.76], [-7.89, 4.44, 19.76], [-1.26, 3.2, 31.35], [-1.79, 5.76, 31.35], [1.03, 2.44, 30.78], [0.51, 4.99, 30.87], [-1.01, 1.93, 29.24], [-1.52, 4.48, 29.23], [0.77, 3.73, 28.56], [0.26, 6.26, 28.56], [-1.27, 3.21, 27.08], [-1.77, 5.76, 27.08], [1.03, 2.44, 26.38], [0.52, 4.99, 26.36], [-1.01, 1.93, 24.9], [-1.52, 4.48, 24.89], [0.77, 3.65, 24.21], [0.24, 6.25, 24.23], [-1.29, 3.24, 22.64], [-1.74, 5.75, 22.54], [0.95, 2.41, 21.96], [0.57, 4.88, 22.17], [-1.2, 1.85, 19.93], [-1.64, 4.43, 19.9], [0.95, 3.99, 19.83], [0.07, 6.24, 20.38], [-5.34, 2.18, 31.35], [-5.87, 4.74, 31.35], [-3.05, 1.42, 30.78], [-3.56, 3.97, 30.87], [-2.03, 7.03, 29.24], [-5.6, 3.46, 29.23], [-3.31, 2.71, 28.56], [-3.82, 5.24, 28.56], [-5.35, 2.19, 27.08], [-5.85, 4.74, 27.08], [-3.05, 1.42, 26.38], [-3.56, 3.97, 26.36], [-2.03, 7.03, 24.9], [-5.6, 3.46, 24.89], [-3.31, 2.75, 24.23], [-3.79, 5.3, 24.15], [-5.34, 2.15, 22.67], [-5.87, 4.72, 22.76], [-3.02, 1.5, 22.23], [-3.57, 4.02, 22.02], [-2.25, 6.98, 20.19], [-5.82, 3.42, 20.6], [-3.6, 2.54, 20.12], [-4.15, 5.02, 19.79]], "relaxed_positions_A": [[-4.59, 4.59, 7.15], [-6.12, 3.06, 7.05], [-6.12, 3.06, 9.24], [-4.59, 4.59, 9.22], [-4.59, 4.59, 11.38], [-6.12, 3.06, 11.37], [-6.12, 3.06, 13.53], [-4.59, 4.59, 13.55], [-4.6, 4.59, 15.68], [-6.1, 3.06, 15.73], [-6.1, 3.07, 17.84], [-4.56, 4.63, 17.86], [-4.59, 7.65, 7.15], [-6.12, 6.12, 7.05], [-6.12, 6.12, 9.24], [-4.59, 7.65, 9.22], [-4.59, 7.65, 11.38], [-6.12, 6.12, 11.37], [-6.12, 6.12, 13.54], [-4.59, 7.65, 13.54], [-4.59, 7.65, 15.68], [-6.12, 6.12, 15.72], [-6.13, 6.11, 17.83], [-4.59, 7.66, 17.82], [-1.53, 4.59, 7.15], [-3.06, 3.06, 7.05], [-3.06, 3.06, 9.24], [-1.53, 4.59, 9.22], [-1.53, 4.59, 11.38], [-3.06, 3.06, 11.37], [-3.06, 3.06, 13.52], [-1.53, 4.59, 13.54], [-1.52, 4.6, 15.66], [-3.06, 3.06, 15.71], [-3.03, 3.1, 17.75], [-1.53, 4.58, 17.86], [-4.59, 1.53, 7.15], [-3.06, 6.12, 7.05], [-3.06, 6.12, 9.24], [-1.53, 7.65, 9.22], [-4.59, 1.53, 11.38], [-3.06, 6.12, 11.37], [-3.06, 6.12, 13.52], [-4.59, 1.53, 13.56], [-4.58, 1.54, 15.65], [-3.05, 6.13, 15.7], [-3.05, 6.14, 17.72], [-4.58, 1.54, 18.08], [-7.65, 4.59, 7.15], [3.06, 6.12, 7.05], [-0.0, 0.0, 9.24], [-7.65, 4.59, 9.22], [-7.65, 4.59, 11.38], [3.06, 6.12, 11.37], [-6.12, 9.18, 13.53], [-7.65, 4.58, 13.54], [-7.64, 4.58, 15.68], [3.05, 6.11, 15.72], [3.04, 6.1, 17.8], [-7.65, 4.56, 17.83], [1.53, 4.59, 7.15], [-0.0, 3.06, 7.05], [-0.0, 3.06, 9.24], [1.53, 4.59, 9.22], [1.53, 4.59, 11.38], [-0.0, 3.06, 11.37], [-0.0, 3.06, 13.53], [1.53, 4.59, 13.55], [1.53, 4.58, 15.67], [-0.0, 3.05, 15.68], [-0.02, 3.03, 17.7], [1.49, 4.55, 17.91], [-1.53, 1.53, 7.15], [-0.0, 6.12, 7.05], [-0.0, 6.12, 9.24], [-1.53, 1.53, 9.22], [-1.53, 1.53, 11.38], [-0.0, 6.12, 11.37], [0.0, 6.12, 13.53], [-1.53, 1.53, 13.54], [-1.54, 1.52, 15.67], [-0.01, 6.12, 15.73], [-0.01, 6.1, 17.83], [-1.52, 1.53, 17.89], [-6.36, 7.28, 31.43], [-0.77, 0.67, 31.43], [-4.07, 6.53, 30.86], [-7.64, 2.96, 30.94], [-6.11, 6.02, 29.31], [2.56, 5.51, 29.3], [-4.33, 7.81, 28.63], [-7.89, 4.22, 28.63], [-6.37, 7.29, 27.15], [-0.75, 0.66, 27.15], [-4.07, 6.53, 26.45], [-7.64, 2.96, 26.44], [-6.11, 6.02, 24.98], [2.56, 5.51, 24.96], [-4.29, 7.8, 24.24], [-7.92, 4.21, 24.24], [-6.33, 7.3, 22.85], [-0.79, 0.7, 22.78], [-4.08, 6.52, 21.98], [-7.7, 2.94, 22.07], [-6.18, 6.05, 20.74], [2.55, 5.66, 20.64], [-4.54, 7.73, 19.76], [-7.89, 4.41, 19.77], [-1.26, 3.2, 31.43], [-1.79, 5.77, 31.43], [1.03, 2.45, 30.86], [0.52, 5.0, 30.94], [-1.01, 1.94, 29.31], [-1.52, 4.49, 29.3], [0.77, 3.73, 28.63], [0.26, 6.26, 28.63], [-1.27, 3.21, 27.15], [-1.77, 5.76, 27.15], [1.03, 2.45, 26.45], [0.52, 5.0, 26.44], [-1.01, 1.94, 24.98], [-1.52, 4.49, 24.96], [0.77, 3.64, 24.27], [0.24, 6.26, 24.27], [-1.28, 3.24, 22.71], [-1.73, 5.76, 22.58], [0.94, 2.4, 21.98], [0.57, 4.88, 22.22], [-1.21, 1.86, 19.98], [-1.64, 4.43, 19.9], [0.95, 4.0, 19.84], [0.07, 6.24, 20.43], [-5.34, 2.18, 31.43], [-5.86, 4.75, 31.43], [-3.05, 1.43, 30.86], [-3.56, 3.98, 30.94], [-2.03, 7.04, 29.31], [-5.6, 3.47, 29.3], [-3.31, 2.71, 28.63], [-3.81, 5.24, 28.63], [-5.35, 2.19, 27.15], [-5.85, 4.74, 27.15], [-3.05, 1.43, 26.45], [-3.56, 3.98, 26.44], [-2.03, 7.04, 24.98], [-5.6, 3.47, 24.96], [-3.31, 2.77, 24.28], [-3.78, 5.31, 24.2], [-5.34, 2.14, 22.71], [-5.87, 4.72, 22.82], [-3.01, 1.52, 22.27], [-3.56, 4.03, 22.05], [-2.26, 6.97, 20.26], [-5.82, 3.43, 20.65], [-3.62, 2.53, 20.14], [-4.15, 5.01, 19.79]], "largest_force_eV_per_A": 0.022}, "run_times": ["structure search with the learned potential PET-MAD and D3 (156 atoms): 298 s on 16 vCPUs (AMD EPYC).", "r²SCAN+rVV10 relaxation of a slab in our DFT code, 5 runs (72 to 156 atoms): 69 to 636 s each on 16 vCPUs (AMD EPYC, Intel Xeon).", "r²SCAN+rVV10 single point of a slab in our DFT code, 5 runs (72 to 156 atoms): 91 to 477 s each on 16 vCPUs (AMD EPYC, Intel Xeon)."]}